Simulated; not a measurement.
{"material": "amorphous SiO₂/largely crystalline HfO₂ with an oxide layer of 75% B and 25% Ti", "family": "dipole layers between amorphous silica and largely crystalline hafnia", "design": {"dopant": "B", "codopant": "Ti", "share": 25}, "added_cations_1e14_per_cm2": {"B": 5.44, "Ti": 1.81}, "method": "Learned potentials made this structure. NEP89 quenched the two films, and PET-MAD relaxed them, and then, with every mass set to 25 u, melted the middle of the stack at 5000 K, held it at 3200 K for 4.5 ps, cooled it to 1400 K in 9 ps and then to 100 K, and relaxed it. r²SCAN at 500 eV (PAW, Γ point, dipole correction) then relaxed it for up to 12 steps, towards 0.12 eV/Å. Atoms tagged 0 stayed where the potentials put them, and those tagged 2 moved as one body. The undoped stacks' and crystalline oxides' values were calculated beforehand in the DFT code, with the same PAW files. A threshold shift is the vacuum step of a blank, which is the same stack with a layer of HfO₂, less this stack's.", "check_against_measurements": "This method missed its check: for six elements, differences between mean shifts were 0.32 V off, where 0.25 was allowed and predicting no change gives 0.44. That supports a large change's direction, and not its size. The other quantities are unchecked. No measured shift was compared for B. Measured with Ti alone, in other stacks: about +0.25 V for 1 nm of its oxide (Maeng et al., Applied Physics Letters 96, 082905, 2010).", "limits": "There is no silicon channel, gate metal or fixed charge, and the layer was put at the interface by hand. The potentials have no explicit long-range electrostatics. PET-MAD's energies favour large dipoles more than r²SCAN's do, so it probably exaggerates differences between layers. The slab's free faces can set its gap. The melt's height is fixed by an assumed volume for each oxide, which the added thickness mostly repeats.", "note": "This is one small glass. Its step scatters from glass to glass by 0.6 to 1.2 V, depending on the layer, so only the mean of many is a prediction. A state's shares are as the DFT code divides it among the atoms, and another division would give other shares.", "zero_of_the_shifts": "The blank only adds HfO₂ to HfO₂, which should shift nothing, yet its vacuum step lies 0.26 ± 0.05 V from that of the stack with no layer, for an unknown cause. So the zero of these shifts is unsure by about that much, and those from the blank were mostly more negative than the measured ones. This layer's mean shift is negative from the blank and positive from the stack with no layer, so the calculation doesn't show which way it moves a threshold.", "threshold_shift_of_all_cells_V": {"mean": -0.088, "standard_error": 0.072, "cells": 128, "mean_from_the_stack_with_no_layer": 0.177}, "r2SCAN": {"vacuum_step_hafnia_less_silica_eV": -0.097, "slab_gap_eV": 2.939, "highest_filled_state_shares": {"O": 0.94, "Si": 0.01, "Hf": 0.01, "Ti": 0.02, "B": 0.02}, "lowest_empty_state_shares": {"O": 0.21, "Si": 0.01, "Hf": 0.02, "Ti": 0.75, "B": 0.01}, "threshold_shift_V": -1.32, "largest_force_left_eV_per_angstrom": 0.072, "dopants": {"B": {"effective_coordination_number": 3.13, "oxygen_bond_angstrom": 1.391, "share_of_its_oxygens_on_Si": 0.67, "share_of_its_oxygens_on_Hf": 0.28}, "Ti": {"effective_coordination_number": 4.81, "oxygen_bond_angstrom": 1.9, "share_of_its_oxygens_on_Si": 0.27, "share_of_its_oxygens_on_Hf": 0.64}}, "Si_O_Si_bridges": 39, "oxygens_on_one_Si": 18, "O_O_bonds": 0}, "structure_from_the_learned_potentials": {"cell_angstrom": [10.5, 10.5, 29.0], "elements": "O O O O O O Si O O O O O Si Si O O Si O O Si O O Si Si O O O Si O Si Si O O O O O Si O O O Si O O Si Si Si O Si Si Si Si Si O O Si Si O O O O O Si O O Si O O O O O O O Hf O Hf Hf O Hf Hf Hf O Hf O O O O O O O Hf Hf O Hf Hf O O O O Hf O O O Hf O O O O Hf O O O O O Hf O O O Hf Hf Hf O Hf O O O Hf Hf O O O O O O O O O O Hf Hf O O O Hf O O Ti O B B O O O O B O O O O O B B Ti O O B", "tags": "110111010000111101000011111101010110011010100010111110011111100110000001211121212222122121212111212211212112111221112111122221221122122221211122111111111111111111111", "positions_angstrom": [[6.121, 3.866, 10.122], [2.357, 0.313, 15.75], [5.738, 10.232, 6.406], [2.972, 8.381, 13.009], [5.248, 3.818, 12.311], [4.556, 1.283, 10.855], [6.43, 6.566, 7.634], [8.793, 4.983, 9.911], [1.25, 0.537, 7.519], [0.655, 1.933, 5.399], [3.642, 8.702, 6.844], [6.142, 5.999, 9.156], [4.369, 2.582, 16.672], [4.837, 6.435, 10.075], [10.061, 1.312, 9.195], [3.25, 9.659, 10.616], [0.728, 7.141, 8.035], [2.203, 1.601, 9.654], [9.621, 7.134, 5.489], [8.644, 1.46, 8.374], [10.139, 5.967, 7.793], [3.02, 0.403, 5.726], [1.962, 7.607, 14.108], [10.471, 2.754, 14.17], [5.296, 9.689, 12.326], [0.3, 4.253, 13.717], [0.264, 5.205, 11.585], [9.889, 6.079, 10.554], [0.461, 9.756, 5.294], [3.914, 8.715, 11.776], [0.999, 1.764, 8.556], [4.174, 5.062, 10.602], [2.16, 6.698, 7.383], [0.485, 7.002, 9.686], [6.225, 1.602, 12.969], [4.944, 6.432, 6.92], [1.363, 0.512, 5.903], [7.867, 2.535, 9.238], [9.136, 1.872, 13.673], [7.773, 0.113, 8.147], [3.494, 0.593, 9.803], [8.379, 9.39, 5.977], [9.006, 6.393, 13.853], [7.14, 9.61, 7.034], [4.124, 10.233, 6.784], [3.674, 7.267, 7.555], [3.527, 2.601, 15.291], [10.28, 2.947, 6.384], [8.296, 7.402, 12.82], [6.498, 8.851, 13.346], [2.686, 1.378, 14.614], [7.744, 3.765, 10.251], [8.927, 7.128, 11.363], [0.056, 8.493, 7.44], [9.87, 8.713, 5.987], [4.902, 0.896, 12.408], [1.323, 1.926, 13.947], [8.092, 9.068, 12.994], [7.066, 4.065, 14.135], [5.914, 9.197, 14.767], [9.706, 2.702, 15.658], [9.252, 5.818, 6.436], [8.962, 2.128, 6.922], [4.812, 7.459, 11.333], [6.678, 3.19, 12.856], [9.746, 4.379, 5.793], [3.961, 7.389, 9.15], [6.796, 8.162, 7.698], [7.65, 5.815, 6.842], [4.055, 0.388, 8.277], [0.745, 3.134, 7.699], [3.611, 0.878, 13.341], [5.259, 6.678, 22.176], [0.167, 1.756, 18.044], [6.52, 8.373, 16.476], [8.652, 5.838, 18.26], [5.259, 2.794, 23.65], [6.965, 8.434, 19.655], [3.509, 4.09, 23.28], [1.568, 0.198, 17.619], [1.759, 2.795, 23.652], [7.01, 9.341, 23.277], [0.009, 0.312, 21.891], [7.009, 2.841, 21.695], [8.57, 5.416, 16.072], [5.262, 8.046, 23.647], [5.259, 10.487, 23.702], [5.14, 6.867, 19.932], [3.507, 2.84, 21.695], [3.41, 3.093, 19.524], [3.509, 9.341, 23.277], [7.597, 1.393, 15.509], [7.007, 4.09, 23.279], [0.235, 2.978, 19.595], [5.296, 9.447, 20.07], [5.253, 4.233, 19.752], [3.509, 0.313, 21.888], [5.789, 6.198, 16.098], [8.757, 6.677, 22.177], [0.013, 8.091, 21.691], [1.78, 4.193, 19.336], [8.673, 9.43, 19.844], [0.01, 9.338, 23.278], [1.757, 7.293, 20.05], [3.51, 5.563, 21.89], [6.652, 7.233, 13.028], [5.39, 1.682, 19.845], [1.759, 6.677, 22.175], [8.453, 8.228, 15.843], [8.702, 6.854, 20.075], [6.983, 7.063, 18.131], [8.76, 8.046, 23.648], [8.759, 10.487, 23.706], [7.05, 3.072, 19.493], [1.864, 1.766, 20.128], [3.353, 6.772, 17.791], [0.01, 2.838, 21.697], [8.989, 0.374, 18.408], [10.453, 8.187, 19.63], [4.911, 0.144, 18.47], [0.75, 8.607, 14.483], [5.26, 1.427, 22.177], [3.51, 8.09, 21.693], [1.759, 5.236, 23.703], [5.259, 5.237, 23.704], [5.152, 5.652, 18.228], [1.759, 1.427, 22.179], [8.76, 2.796, 23.652], [9.94, 7.331, 17.893], [9.018, 4.182, 19.329], [8.756, 5.236, 23.706], [7.008, 5.563, 21.89], [0.401, 10.005, 19.166], [7.013, 8.091, 21.692], [1.759, 8.045, 23.646], [7.012, 0.315, 21.889], [1.76, 10.486, 23.705], [3.529, 8.128, 19.487], [0.008, 4.091, 23.281], [1.726, 8.442, 17.182], [5.43, 1.118, 16.706], [7.13, 9.795, 17.929], [8.761, 1.428, 22.18], [0.007, 5.563, 21.892], [7.908, 3.386, 11.814], [6.82, 4.765, 15.804], [0.105, 6.438, 15.63], [9.423, 6.098, 15.154], [5.157, 4.189, 11.013], [6.947, 4.587, 17.895], [8.731, 1.701, 20.028], [4.87, 8.746, 17.604], [2.855, 7.225, 15.442], [0.697, 5.271, 12.884], [10.131, 10.098, 16.802], [5.976, 3.11, 16.18], [1.53, 6.268, 13.282], [4.091, 3.984, 17.551], [3.035, 9.992, 18.921], [8.724, 1.934, 15.01], [6.728, 1.834, 16.544], [10.269, 8.352, 16.083], [3.404, 1.723, 17.866], [7.437, 1.915, 17.828], [2.645, 7.486, 16.78]]}, "structure_after_r2SCAN": {"cell_angstrom": [10.5, 10.5, 29.0], "elements": "O O O O O O Si O O O O O Si Si O O Si O O Si O O Si Si O O O Si O Si Si O O O O O Si O O O Si O O Si Si Si O Si Si Si Si Si O O Si Si O O O O O Si O O Si O O O O O O O Hf O Hf Hf O Hf Hf Hf O Hf O O O O O O O Hf Hf O Hf Hf O O O O Hf O O O Hf O O O O Hf O O O O O Hf O O O Hf Hf Hf O Hf O O O Hf Hf O O O O O O O O O O Hf Hf O O O Hf O O Ti O B B O O O O B O O O O O B B Ti O O B", "tags": "110111010000111101000011111101010110011010100010111110011111100110000001211121212222122121212111212211212112111221112111122221221122122221211122111111111111111111111", "positions_angstrom": [[6.301, 3.991, 10.313], [2.848, 0.597, 15.841], [5.738, 10.232, 6.406], [3.415, 8.479, 13.075], [5.619, 4.101, 12.554], [4.688, 1.436, 10.831], [6.43, 6.566, 7.634], [8.971, 5.002, 9.942], [1.25, 0.537, 7.519], [0.655, 1.933, 5.399], [3.642, 8.702, 6.844], [6.142, 5.999, 9.156], [4.915, 2.84, 16.72], [4.938, 6.561, 10.11], [10.065, 1.3, 9.185], [3.436, 9.789, 10.684], [0.728, 7.141, 8.035], [2.24, 1.634, 9.632], [9.621, 7.134, 5.489], [8.644, 1.46, 8.374], [10.139, 5.967, 7.793], [3.02, 0.403, 5.726], [2.329, 7.775, 14.162], [10.898, 3.04, 14.279], [5.581, 9.896, 12.33], [0.639, 4.548, 13.81], [0.468, 5.367, 11.64], [10.018, 6.129, 10.595], [0.461, 9.756, 5.294], [4.228, 8.889, 11.795], [0.999, 1.764, 8.556], [4.392, 5.255, 10.88], [2.16, 6.698, 7.383], [0.561, 7.04, 9.666], [6.495, 1.774, 12.934], [4.944, 6.432, 6.92], [1.363, 0.512, 5.903], [7.906, 2.584, 9.234], [9.665, 2.051, 13.744], [7.773, 0.113, 8.147], [3.587, 0.696, 9.825], [8.379, 9.39, 5.977], [9.348, 6.716, 13.866], [7.14, 9.61, 7.034], [4.124, 10.233, 6.784], [3.674, 7.267, 7.555], [4.099, 2.834, 15.322], [10.28, 2.947, 6.384], [8.532, 7.609, 12.813], [6.795, 9.106, 13.367], [3.151, 1.661, 14.708], [7.916, 3.793, 10.295], [9.027, 7.187, 11.34], [0.056, 8.493, 7.44], [9.87, 8.713, 5.987], [5.156, 1.094, 12.377], [1.802, 2.31, 14.123], [8.363, 9.28, 12.896], [7.606, 4.196, 14.176], [6.333, 9.502, 14.814], [10.076, 2.998, 15.728], [9.252, 5.818, 6.436], [8.962, 2.128, 6.922], [5.171, 7.735, 11.19], [7.039, 3.342, 12.952], [9.746, 4.379, 5.793], [3.961, 7.389, 9.15], [6.796, 8.162, 7.698], [7.65, 5.815, 6.842], [4.055, 0.388, 8.277], [0.745, 3.134, 7.699], [3.916, 1.099, 13.364], [5.847, 6.974, 22.198], [0.733, 2.066, 18.076], [7.05, 8.685, 16.509], [9.202, 6.132, 18.258], [5.846, 3.09, 23.671], [7.535, 8.708, 19.68], [4.096, 4.386, 23.301], [2.138, 0.538, 17.737], [2.347, 3.09, 23.674], [7.598, 9.637, 23.299], [0.597, 0.607, 21.913], [7.597, 3.136, 21.717], [9.085, 5.74, 16.085], [5.849, 8.342, 23.669], [5.846, 10.782, 23.723], [5.728, 7.154, 19.95], [4.095, 3.135, 21.716], [3.974, 3.394, 19.57], [4.097, 9.636, 23.299], [8.063, 1.577, 15.538], [7.594, 4.386, 23.301], [0.803, 3.289, 19.631], [5.882, 9.729, 20.125], [5.834, 4.529, 19.78], [4.097, 0.608, 21.909], [6.329, 6.44, 16.104], [9.345, 6.972, 22.199], [0.6, 8.386, 21.713], [2.355, 4.496, 19.386], [9.247, 9.703, 19.873], [0.597, 9.634, 23.3], [2.331, 7.572, 20.068], [4.098, 5.859, 21.912], [6.896, 7.47, 13.124], [5.96, 1.975, 19.885], [2.346, 6.972, 22.197], [8.963, 8.555, 15.855], [9.282, 7.134, 20.078], [7.538, 7.348, 18.127], [9.347, 8.341, 23.67], [9.346, 10.783, 23.728], [7.624, 3.371, 19.518], [2.438, 2.047, 20.129], [3.909, 7.031, 17.799], [0.598, 3.134, 21.719], [9.54, 0.657, 18.463], [11.031, 8.449, 19.639], [5.473, 0.431, 18.557], [1.255, 8.941, 14.508], [5.848, 1.723, 22.198], [4.098, 8.385, 21.714], [2.346, 5.532, 23.724], [5.846, 5.532, 23.726], [5.711, 5.935, 18.244], [2.347, 1.722, 22.201], [9.348, 3.091, 23.674], [10.48, 7.623, 17.88], [9.587, 4.476, 19.33], [9.343, 5.532, 23.727], [7.595, 5.858, 21.911], [0.957, 10.281, 19.206], [7.6, 8.387, 21.714], [2.346, 8.34, 23.668], [7.599, 0.61, 21.911], [2.348, 10.781, 23.726], [4.105, 8.404, 19.51], [0.596, 4.386, 23.303], [2.261, 8.691, 17.223], [5.958, 1.377, 16.777], [7.681, 10.077, 17.967], [9.349, 1.723, 22.202], [0.594, 5.858, 21.913], [8.208, 3.404, 11.829], [7.36, 5.013, 15.83], [0.575, 6.791, 15.539], [9.862, 6.457, 15.143], [5.419, 4.413, 11.256], [7.509, 4.865, 17.905], [9.315, 2.002, 20.053], [5.43, 9.009, 17.681], [3.242, 7.357, 15.472], [0.986, 5.516, 12.906], [10.663, 10.409, 16.852], [6.522, 3.356, 16.237], [1.823, 6.543, 13.202], [4.658, 4.247, 17.591], [3.605, 10.273, 18.997], [9.182, 2.143, 15.055], [7.253, 2.078, 16.599], [10.794, 8.704, 16.112], [3.939, 2.008, 17.915], [7.988, 2.187, 17.862], [3.132, 7.702, 16.811]]}, "run_times": ["melt and quench of 2 cells with the learned potential PET-MAD, 64 runs (165 atoms): 2,406 to 5,073 s each on 4 vCPUs (AMD EPYC, Intel Xeon).", "r²SCAN relaxation, 128 runs (165 atoms): 118 to 1,093 s each on 16 vCPUs (AMD EPYC, Intel Xeon).", "HSE06 single point, 4 runs (165 atoms): 463 to 652 s each on 16 vCPUs (AMD EPYC, Intel Xeon)."]}